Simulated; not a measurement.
{"material": "GaN with Dy on 8.33% of the cation sites, stress-free", "wanted": "its permittivity, stiffness and piezoelectric constants", "series": ["GaN with 4 X on cation sites, in a cell of 48 formula units, stress-free: the element X changes", "GaN with n Dy on cation sites, in a cell of 48 formula units, stress-free: the number n changes"], "method": "Plane-wave PAW DFT in our DFT code, at 0 K, in a neutral periodic cell of 48 formula units, Ga44Dy4N48, with a smooth cutoff centred at 570 eV (510 in HSE06). Structures were searched with the learned potential PET-MAD, and relaxed on the forces of r²SCAN+rVV10. The cations are in one fixed quasi-random arrangement. The cell's a and c are relaxed, and it keeps its hexagonal shape. The 4f shell of Dy is held in the core. Values in r²SCAN, PBEsol, LDA and HSE06 are each relaxed again in that functional, on its own lattice. Gaps are between the last filled and the first empty level on four k-points that include Γ, after a search for lower electronic states. Optical permittivities and Born charges are by perturbation theory, on k-points that our DFT code refines. The ions' harmonic response, the stiffness and the Berry phases are by finite differences on a shifted 2×2×2 k-mesh, and in HSE06 on those four points.", "definitions": "Permittivities are relative and at fixed strain, stiffnesses are at fixed field, and piezoelectric constants are the proper ones. All are those of one domain, with no part from moving walls, hopping defects or a change of phase. Axis 3 is c, from a cation to the anion that it bonds along c, and the tensors are averaged about it. d33f = e33/C33 and e31f = e31 − e33·C13/C33 are a clamped film's, kt² = e33²/(e33² + ε₀·ε33·C33), and the sound speed is the longitudinal one at open circuit. The effective polar frequency is that at which one vibration with all the Born charges' strength would give the ions' part of the permittivity. The shifts are means along axis 3, for a field or a strain along it, and linearity is tested only there. Coordinations are Hoppe's effective ones.", "known_errors": ["Mean errors of r²SCAN+rVV10 against measurements at room temperature, with marks that were set beforehand: undoped wurtzites' stiffness, 5% on 15 values (mark 10%); undoped wurtzites' piezoelectric constants, 17% on 6 values (mark 20%); undoped wurtzites' static permittivity, 8% on 5 values (mark 15%); d33 in wurtzite alloys other than AlScN, 57% on 4 values (mark 30%), which misses; their gain in d33, 37% on 6 changes with doping (mark 50%); wurtzites' optical permittivity, 12% on 11 values (mark 10%) and 37% on 5 changes with doping (mark 50%), which misses.", "For GaN alone, the sizes were off by these amounts: static permittivity +0 to +1% (2 values); stiffness −2 to +5% (5 values); optical permittivity +1% (1 value).", "Most alloys' measured values are films' or resonators', and laboratories differ by up to about half, so that error may not all be the method's. Strained films, GaN's piezoelectric constants and hosts other than AlN, GaN and ZnO weren't checked against measurements.", "Against denser k-meshes, in three alloys, the semilocal permittivities, stiffnesses and e33 moved by 0.2% at most, and the shears' e by under 2%.", "In 8 polar cells VASP, along our DFT code's patterns of shifts, differed on average by 12.6% in the ions' part of ε33, 1.2% in e33 and 0.3% in C33.", "In 12 nitride alloys, the standard deviation between two or three quasi-random arrangements was 0 to 8% in e33, 1 to 12% in d33f and 0 to 5% in ε33."], "phases": {"wurtzite": {"static_permittivity_33": {"r²SCAN+rVV10": 11.48, "r²SCAN": 11.57, "PBEsol": 12.16, "LDA": 11.68, "HSE06": 11.21}, "static_permittivity_11": {"r²SCAN+rVV10": 10.08, "r²SCAN": 10.15, "PBEsol": 10.66, "LDA": 10.27, "HSE06": 9.77}, "optical_permittivity_33": {"r²SCAN+rVV10": 5.75, "r²SCAN": 5.74, "PBEsol": 6.27, "LDA": 6.08, "HSE06": 5.4}, "optical_permittivity_11": {"r²SCAN+rVV10": 5.61, "r²SCAN": 5.6, "PBEsol": 6.1, "LDA": 5.92, "HSE06": 5.27}, "e33_C_per_m2": {"r²SCAN+rVV10": 1.07, "r²SCAN": 1.0, "PBEsol": 1.04, "LDA": 1.11, "HSE06": 1.05}, "e31_C_per_m2": {"r²SCAN+rVV10": -0.5, "r²SCAN": -0.46, "PBEsol": -0.49, "LDA": -0.52, "HSE06": -0.47}, "e15_C_per_m2": {"r²SCAN+rVV10": -0.31, "r²SCAN": -0.28, "PBEsol": -0.29, "LDA": -0.32, "HSE06": -0.29}, "d33_pm_per_V": {"r²SCAN+rVV10": 4.6, "r²SCAN": 4.3, "PBEsol": 4.8, "LDA": 4.8, "HSE06": 4.5}, "d31_pm_per_V": {"r²SCAN+rVV10": -2.2, "r²SCAN": -2.0, "PBEsol": -2.3, "LDA": -2.3, "HSE06": -2.1}, "d15_pm_per_V": {"r²SCAN+rVV10": -3.6, "r²SCAN": -3.3, "PBEsol": -3.6, "LDA": -3.8, "HSE06": -3.3}, "d33f_pm_per_V": {"r²SCAN+rVV10": 3.18, "r²SCAN": 3.01, "PBEsol": 3.3, "LDA": 3.29, "HSE06": 3.13}, "e31f_C_per_m2": {"r²SCAN+rVV10": -0.85, "r²SCAN": -0.78, "PBEsol": -0.83, "LDA": -0.89, "HSE06": -0.81}, "thickness_coupling_kt2_percent": {"r²SCAN+rVV10": 3.2, "r²SCAN": 2.9, "PBEsol": 3.1, "LDA": 3.4, "HSE06": 3.2}, "C33_GPa": {"r²SCAN+rVV10": 336, "r²SCAN": 332, "PBEsol": 316, "LDA": 338, "HSE06": 334}, "C11_GPa": {"r²SCAN+rVV10": 322, "r²SCAN": 319, "PBEsol": 305, "LDA": 324, "HSE06": 325}, "C12_GPa": {"r²SCAN+rVV10": 136, "r²SCAN": 131, "PBEsol": 128, "LDA": 138, "HSE06": 132}, "C13_GPa": {"r²SCAN+rVV10": 109, "r²SCAN": 106, "PBEsol": 104, "LDA": 113, "HSE06": 107}, "C44_GPa": {"r²SCAN+rVV10": 86, "r²SCAN": 87, "PBEsol": 81, "LDA": 85, "HSE06": 90}, "sound_speed_along_c_km_per_s": {"r²SCAN+rVV10": 7.34, "r²SCAN": 7.31, "PBEsol": 7.13, "LDA": 7.28, "HSE06": 7.34}, "gap_eV": {"r²SCAN+rVV10": 2.35, "r²SCAN": 2.34, "PBEsol": 1.89, "LDA": 2.12, "HSE06": 3.15}, "lattice_constants_A": {"r²SCAN+rVV10": [3.231, 5.214], "r²SCAN": [3.239, 5.225], "PBEsol": [3.236, 5.222], "LDA": [3.205, 5.176], "HSE06": [3.24, 5.218]}, "what_explains_them_in_r²SCAN+rVV10": {"c_over_a": 1.614, "mean_u": 0.3792, "least_and_most_buckling_of_a_column_A": [0.49, 0.68], "volume_per_cation_site_A3": 23.57, "density_g_per_cm3": 6.444, "by_element": {"Ga": {"coordination": 4.0, "bond_A": 1.952, "bader_charge_e": 1.65, "born_charge_11_33_e": [2.66, 2.78], "shift_against_N_pm_per_MV_per_cm": 0.24, "shift_against_N_pm_per_percent_of_strain": 0.77}, "Dy": {"coordination": 4.0, "bond_A": 2.204, "bader_charge_e": 1.91, "born_charge_11_33_e": [3.08, 3.39], "shift_against_N_pm_per_MV_per_cm": 0.44, "shift_against_N_pm_per_percent_of_strain": 3.23}, "N": {"coordination": 3.9, "bond_A": 1.96, "bader_charge_e": -1.68, "born_charge_11_33_e": [-2.69, -2.83]}}, "largest_shear_stress_that_the_held_shape_leaves_GPa": 0.3, "effective_polar_frequency_11_33_per_cm": [536, 498], "ions'_part_of_the_permittivity_33": {"linear": 5.73, "between fields of ±1 MV/cm": 5.73}, "with_the_ions_clamped": {"e33_C_per_m2": -0.87, "C33_GPa": 425}, "ions'_part_of_e33_C_per_m2": {"linear": 1.94, "between strains of ±0.5%": 1.94}}}}, "changes": {"from": "GaN, stress-free", "the wurtzite phase's static permittivity along c": {"r²SCAN+rVV10": 0.94, "r²SCAN": 0.94, "PBEsol": 0.97, "LDA": 0.98, "HSE06": 0.93, "methods_agree_on_the_sign": "yes"}, "the wurtzite phase's e33, in C/m²": {"r²SCAN+rVV10": 0.28, "r²SCAN": 0.27, "PBEsol": 0.29, "LDA": 0.3, "HSE06": 0.28, "methods_agree_on_the_sign": "yes"}, "the wurtzite phase's d33 with its plane clamped, in pm/V": {"r²SCAN+rVV10": 1.22, "r²SCAN": 1.19, "PBEsol": 1.34, "LDA": 1.31, "HSE06": 1.21, "methods_agree_on_the_sign": "yes"}, "the wurtzite phase's thickness coupling kt², in %": {"r²SCAN+rVV10": 1.6, "r²SCAN": 1.5, "PBEsol": 1.6, "LDA": 1.7, "HSE06": 1.6, "methods_agree_on_the_sign": "yes"}, "the wurtzite phase's C33, in GPa": {"r²SCAN+rVV10": -68, "r²SCAN": -67, "PBEsol": -66, "LDA": -71, "HSE06": -67, "methods_agree_on_the_sign": "yes"}}, "r²SCAN+rVV10_structure_of_the_wurtzite_phase": {"cell_A": [[9.693, 0.0, 0.0], [0.0, 11.193, 0.0], [0.0, 0.0, 10.427]], "fractional_positions": {"Ga": "0.9990 0.0022 0.0002; 0.1650 0.2505 0.9987; 0.0016 0.1669 0.2509; 0.1577 0.4148 0.2467; 0.9940 0.9997 0.5007; 0.1599 0.2517 0.5006; 0.9997 0.1673 0.7496; 0.1631 0.4185 0.7537; 0.9981 0.5007 0.9999; 0.1643 0.7495 0.0001; 0.0026 0.6673 0.2506; 0.1595 0.9156 0.2459; 0.9931 0.4982 0.5013; 0.1584 0.7538 0.5006; 0.0006 0.6653 0.7497; 0.1623 0.9160 0.7562; 0.3321 0.0002 0.0028; 0.5004 0.2469 0.0051; 0.3294 0.1722 0.2472; 0.5066 0.4077 0.2497; 0.5068 0.2445 0.4957; 0.3306 0.1606 0.7538; 0.3310 0.5018 0.0101; 0.4957 0.7527 0.9947; 0.3287 0.6785 0.2481; 0.5017 0.9204 0.2452; 0.5060 0.7537 0.5064; 0.3276 0.6705 0.7522; 0.5009 0.9171 0.7549; 0.6686 0.0005 0.9995; 0.8340 0.2489 0.0001; 0.6701 0.1637 0.2498; 0.8365 0.4102 0.2509; 0.6748 0.9974 0.4996; 0.8336 0.2486 0.4998; 0.6690 0.1591 0.7490; 0.8390 0.4155 0.7515; 0.6689 0.4958 0.0018; 0.8390 0.7534 0.9971; 0.8388 0.9209 0.2498; 0.6778 0.4990 0.5040; 0.8354 0.7505 0.5052; 0.6720 0.6700 0.7524; 0.8362 0.9174 0.7508", "Dy": "0.3335 0.9996 0.4929; 0.5002 0.4115 0.7493; 0.3293 0.5039 0.4792; 0.6664 0.6692 0.2457", "N": "0.0005 0.0050 0.1866; 0.1639 0.2514 0.1850; 0.9982 0.1638 0.4397; 0.1401 0.4079 0.4304; 0.0003 0.0018 0.6896; 0.1673 0.2507 0.6908; 0.9999 0.1672 0.9372; 0.1662 0.4178 0.9433; 0.9961 0.5018 0.1870; 0.1629 0.7502 0.1861; 0.9977 0.6632 0.4400; 0.1430 0.9109 0.4305; 0.0002 0.4993 0.6897; 0.1627 0.7532 0.6896; 0.0006 0.6655 0.9368; 0.1646 0.9165 0.9441; 0.3298 0.0031 0.1954; 0.5014 0.2433 0.1909; 0.3306 0.1891 0.4312; 0.5241 0.4077 0.4397; 0.3297 0.9946 0.7058; 0.4995 0.2239 0.6806; 0.3326 0.1673 0.9423; 0.4964 0.4159 0.9606; 0.3333 0.5020 0.2047; 0.4812 0.7622 0.1772; 0.3333 0.6968 0.4337; 0.5243 0.9096 0.4302; 0.3160 0.5096 0.6911; 0.4997 0.7502 0.6955; 0.3305 0.6663 0.9406; 0.5008 0.9198 0.9414; 0.6702 0.9996 0.1864; 0.8360 0.2462 0.1884; 0.6721 0.1613 0.4372; 0.8344 0.4131 0.4384; 0.6694 0.9946 0.6888; 0.8323 0.2491 0.6887; 0.6669 0.1670 0.9381; 0.8346 0.4145 0.9386; 0.6709 0.4811 0.1855; 0.8537 0.7616 0.1818; 0.6689 0.6651 0.4575; 0.8351 0.9139 0.4384; 0.6864 0.5082 0.6896; 0.8376 0.7529 0.6929; 0.6677 0.6668 0.9453; 0.8344 0.9190 0.9375"}}, "run_times": ["one phase's search with PET-MAD, and its r²SCAN+rVV10 relaxations in our DFT code, 2 runs (96 atoms): 142 to 194 s each on 8 vCPUs (Intel Xeon).", "r²SCAN+rVV10 relaxations and responses to fields and strains, for 1 phase, in our DFT code (96 atoms): 7,682 s on 16 vCPUs (Intel Xeon).", "the phases relaxed again in r²SCAN, in our DFT code, with steps from PET-MAD (96 atoms): 100 s on 8 vCPUs (AMD EPYC).", "r²SCAN relaxations and responses to fields and strains, for 1 phase, in our DFT code (96 atoms): 8,839 s on 16 vCPUs (Intel Xeon).", "the phases relaxed again in PBEsol, in our DFT code, with steps from PET-MAD (96 atoms): 84 s on 8 vCPUs (Intel Xeon).", "PBEsol relaxations and responses to fields and strains, for 1 phase, in our DFT code (96 atoms): 3,171 s on 16 vCPUs (AMD EPYC).", "the phases relaxed again in LDA, in our DFT code, with steps from PET-MAD (96 atoms): 76 s on 8 vCPUs (Intel Xeon).", "LDA relaxations and responses to fields and strains, for 1 phase, in our DFT code (96 atoms): 3,317 s on 16 vCPUs (Intel Xeon).", "HSE06 relaxations and responses to fields and strains, for 1 phase, in our DFT code (96 atoms): 23,414 s on 16 vCPUs (Intel Xeon)."]}